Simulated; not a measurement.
{"formula": "ScNb2B4", "space_group": "Immm", "property": "relaxed structure and formation energy", "method": {"name": "r²SCAN", "program": "dft", "known_error": "On alloys and other crystals with few anions or none in our tests, it missed measured formation enthalpies by 0.05 eV per atom and volumes by 1.5% on average. Its competing phases and elements may have used one too. Put on one zero, their energies agreed within 0.13 meV per atom in nine of ten, but about one magnetic run in fifty ended in another state."}, "notes": ["A learned potential took the relaxation's first steps, and DFT finished it. No distortion of lower symmetry was looked for, except any that an order of spins or orbitals brings, so the crystal may be unstable against one.", "The hull is built from a list of measured and predicted phases of these elements, in the same method. Most of those were relaxed by a learned potential and then loosely by DFT, which in a few left the potential's cell as it was.", "In our tests the cohesive energies of 22 transition metals missed by 0.4 eV per atom on average, and a compound carries its elements' errors in proportion.", "The states at the Fermi level are averaged over about 0.1 eV.", "A label such as B1 counts that element's sites, in the structure's order.", "The formation energy is relative to hcp Sc (ferromagnetic in r²SCAN, unlike the real metal; the moments lower that metal by about 40 meV per Sc atom), bcc Nb and α-rhombohedral B.", "Our list of phases has no other structure of this formula, so none was compared."], "structure": {"cell": {"a": 3.13, "b": 3.384, "c": 14.198}, "sites": [["Sc", "2a", 0, 0, 0], ["Nb", "4j", 0.5, 0, 0.185], ["B", "4i", 0, 0, 0.4355], ["B", "4j", 0.5, 0, 0.3673]], "relaxed_in": "r²SCAN", "before_relaxation": {"source": "a guess, made by putting other elements into another crystal's structure, and relaxing or resizing it with learned potentials", "space_group": "Immm", "cell": {"a": 3.147, "b": 3.403, "c": 14.154}, "sites": [["Sc", "2a", 0, 0, 0], ["Nb", "4j", 0.5, 0, 0.1847], ["B", "4i", 0, 0, 0.4346], ["B", "4j", 0.5, 0, 0.3677]]}}, "values": {"formation_energy_eV_per_atom": -0.87, "energy_above_hull_meV_per_atom": 11, "cohesive_energy_eV_per_atom": 6.82, "band_gap_eV": 0.0, "states_at_fermi_level_per_eV_per_atom": 0.23, "unenhanced_sommerfeld_coefficient_mJ_per_K2_per_mol_of_atoms": 0.54, "density_g_per_cm3": 6.05, "volume_Å3_per_atom": 10.74, "magnetic_order": "none", "dimensions_of_bonding": 3, "is_polar": false, "nearest_neighbours_Å": {"B–B": 1.83, "Nb–B": 2.41, "Sc–B": 2.48}, "neighbours": {"Sc": "12 B (8 at 2.48 and 4 at 2.53 Å), 4 Nb at 3.06 Å and 4 Sc (2 at 3.13 and 2 at 3.38 Å)", "Nb": "7 B (2 at 2.41, 4 at 2.42 and 1 at 2.59 Å), 8 Nb (4 at 2.95, 2 at 3.13 and 2 at 3.38 Å) and 2 Sc at 3.06 Å", "B1": "3 B (1 at 1.83 and 2 at 1.84 Å), 2 Nb at 2.41 Å and 4 Sc at 2.48 Å", "B2": "2 B at 1.84 Å (117° apart), 5 Nb (4 at 2.42 and 1 at 2.59 Å) and 2 Sc at 2.53 Å"}, "lowest_mixture_of_other_formulas": [{"formula": "Sc2NbB6", "space_group": "P6/mmm", "share_of_atoms": 0.514, "formation_energy_eV_per_atom": -0.956, "structure_is_from": "Alexandria"}, {"formula": "NbB", "space_group": "Cmcm", "share_of_atoms": 0.457, "formation_energy_eV_per_atom": -0.851, "structure_is_from": "the Materials Project"}, {"formula": "Sc", "share_of_atoms": 0.029}], "energy_above_that_mixture_meV_per_atom": 11}, "notes_on_the_results": {"notes": ["The relaxed crystal is itself among the listed phases, one built by analogy with a form of HfNb₂B₄.", "No lower state came from starting with parallel spins."]}, "run_times": {"relaxation_and_ground_state": ["The learned potential PET-MAD, first guess at the structure, which DFT may not use (7 atoms): 9 s on 4 vCPUs (Intel Xeon).", "r²SCAN single point, 5 runs (7 atoms): from 6 s (432 k-points, light settings) to 13 s (1,296 k-points) on 4 vCPUs (AMD EPYC), summing to 44 s.", "r²SCAN relaxation (7 atoms, 512 k-points, 6 steps): 7 s on 16 vCPUs (AMD EPYC).", "r²SCAN single point with band energies (7 atoms, 640 k-points, bands at 512 k-points): 8 s on 16 vCPUs (AMD EPYC).", "Together these used 7.5 vCPU-minutes."]}}